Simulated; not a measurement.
{"material": "amorphous Co₈₉P₆B₅", "nominal_atomic_percent": {"B": 5.0, "Co": 89.0, "P": 6.0}, "how_its_cells_were_made": "The learned potential PET-OMat-S 1.0 cooled 4 melts of about 100 atoms (starting temperature 2400 to 2700 K) at 70 to 210 K/ps, with its pressure corrected to DFT's, to 45% of their starting temperature, and then to 300 K in a few ps. VASP, in r²SCAN at one k-point, with collinear spin from a ferromagnetic start, then relaxed each glass's atoms and volume at 0 K. So fast a quench leaves more disorder than a real glass has, and the composition may really crystallise or unmix.", "cell": "Number 1 of 4. One cell's values scatter about the glass's.", "atoms_in_the_cell": {"B": 5, "Co": 89, "P": 6}, "structure": {"method": "A learned potential's quench, relaxed in r²SCAN by VASP.", "cubic_cell_side_angstrom": 10.21, "positions_angstrom": {"B": [[1.73, 7.24, 3.89], [3.24, 7.28, 6.73], [0.23, 4.84, 2.38], [3.95, 10.11, 4.86], [4.73, 1.07, 9.72]], "Co": [[9.21, 8.1, 6.86], [7.63, 9.43, 4.73], [5.45, 1.11, 1.36], [4.22, 6.64, 0.57], [3.3, 3.71, 7.72], [2.98, 8.31, 4.98], [5.17, 2.02, 7.92], [7.22, 6.1, 7.47], [5.83, 9.86, 8.56], [8.19, 7.72, 2.9], [3.21, 5.24, 5.91], [2.45, 5.92, 8.14], [3.04, 0.44, 0.9], [1.44, 3.25, 3.1], [7.17, 3.93, 3.34], [8.94, 5.59, 3.75], [9.14, 1.5, 0.79], [2.71, 7.81, 2.19], [2.87, 1.31, 3.64], [7.41, 9.88, 0.59], [0.97, 3.2, 0.83], [9.05, 4.25, 7.66], [0.16, 6.31, 8.2], [1.3, 5.29, 4.24], [7.0, 1.62, 9.48], [0.95, 9.12, 1.22], [7.88, 8.38, 8.88], [3.33, 0.3, 8.37], [2.33, 5.3, 2.0], [5.09, 6.73, 6.38], [7.43, 2.45, 6.99], [9.24, 3.14, 2.5], [5.86, 2.83, 5.06], [1.7, 1.97, 7.58], [6.79, 7.48, 0.89], [2.99, 4.62, 10.11], [0.29, 5.44, 0.33], [4.83, 5.49, 8.66], [9.9, 2.07, 6.38], [7.59, 4.42, 5.65], [9.24, 9.82, 2.7], [9.31, 2.05, 8.6], [4.88, 9.14, 0.43], [1.89, 8.64, 7.35], [7.41, 6.95, 5.14], [1.03, 4.5, 6.64], [8.43, 6.07, 9.48], [0.29, 0.06, 7.51], [3.61, 3.85, 3.96], [9.4, 5.91, 6.02], [6.04, 0.56, 6.19], [7.58, 1.26, 2.58], [5.42, 8.41, 4.57], [6.42, 6.18, 3.06], [6.3, 5.28, 0.33], [3.84, 6.3, 3.78], [1.32, 6.85, 6.03], [4.33, 9.23, 6.67], [9.73, 3.7, 4.82], [0.21, 8.44, 9.09], [6.93, 3.94, 8.71], [1.02, 1.13, 1.95], [0.99, 0.79, 9.72], [3.98, 9.63, 2.83], [6.47, 9.32, 2.57], [8.11, 1.7, 4.79], [9.79, 9.96, 5.35], [9.88, 7.81, 4.52], [3.87, 7.87, 8.62], [1.89, 7.01, 0.07], [8.4, 5.47, 1.57], [0.39, 6.92, 2.39], [0.29, 1.47, 4.08], [1.97, 0.28, 5.74], [8.1, 0.18, 7.26], [7.0, 3.15, 1.14], [0.94, 3.83, 8.84], [3.9, 1.73, 5.94], [2.87, 2.3, 9.59], [5.56, 0.77, 3.97], [5.45, 4.2, 6.86], [6.7, 8.49, 6.75], [4.78, 4.67, 1.92], [9.16, 7.89, 0.78], [8.89, 3.76, 10.13], [5.01, 3.21, 10.02], [1.93, 2.87, 5.36], [1.32, 9.39, 3.57], [3.28, 2.79, 1.66]], "P": [[5.96, 7.39, 9.01], [2.31, 9.06, 9.66], [5.29, 2.67, 2.84], [4.97, 7.66, 2.35], [9.07, 10.16, 9.38], [5.49, 5.2, 4.81]]}}, "density": {"method": "The volume that VASP's r²SCAN gave after the learned potential's quench.", "known_error": "Against 31 measured amorphous metals it was 3% high on average, and its root-mean-square error in a change was 9%.", "g_per_cm3": 8.56}}